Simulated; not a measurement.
{"formula": "NaCa2Br5", "space_group": "Cmcm", "property": "refractive index and optical absorption", "method": {"name": "r²SCAN+rVV10 by independent particles, moved to HSE06's gap, without excitons, local fields, phonons or spin–orbit coupling", "program": "dft", "known_error": "In our tests on 54 crystals with direct gaps over 1.2 eV, it missed the refractive index measured below the gap by 3% on average, while Abbe numbers were about a quarter too high, and absorption near the edge was often only half the measured."}, "notes": ["The onsets rest on HSE06's gap, which is too narrow in such halides, and leave out excitons, which lower a real edge and so take back part of that error. In our tests on five, that gap lay from 1.5 eV under the measured edge of absorption to 0.3 above it.", "The remaining notes are on the crystal's structure and ground state.", "The gap of a halide in r²SCAN+rVV10 is typically 25 to 35% too narrow, by our tests."], "caution": "Some of these results are doubtful; see the notes after them.", "values": {"refractive_index_at_long_wavelengths": 1.69, "electronic_permittivity": 2.85, "refractive_index_at_589_nm": 1.72, "refractive_index_at_589_nm_by_polarisation": {"along a": 1.71, "along b": 1.72, "along c": 1.73}, "birefringence_at_long_wavelengths": 0.018, "birefringence_at_589_nm": 0.02, "abbe_number": 34, "onset_of_direct_absorption_at_1_per_μm_eV": 5.86, "onset_above_band_gap_eV": 0.33, "onset_of_direct_absorption_at_10_per_μm_eV": 6.27, "direct_absorption_at_589_nm_per_μm": 0, "efficiency_of_an_ideal_solar_cell_0.5_μm_thick_by_direct_absorption_percent": 0.0}, "structure": {"cell": {"a": 5.726, "b": 13.664, "c": 14.109}, "sites": [["Na", "4c", 0, 0.2153, 0.25], ["Ca", "8f", 0, 0.1417, 0.5598], ["Br", "4c", 0, 0.7712, 0.25], ["Br", "8f", 0, 0.053, 0.1214], ["Br", "8f", 0, 0.3249, 0.0566]], "relaxed_in": "r²SCAN+rVV10", "starting_structure": "a calculated one from the Alexandria database"}, "ground_state": {"method": "r²SCAN+rVV10", "program": "dft", "energy_above_hull_meV_per_atom": 50, "magnetic_order": "none"}, "notes_on_the_results": {"notes": ["Every transition is moved up by 0.57 eV, which makes the least direct gap 5.53 eV, as in HSE06. That is also its band gap.", "The transition across r²SCAN+rVV10's least direct gap, at Γ, is allowed: its Kane energy 2|p|²/m is 1.41 eV, as a mean over polarisations (0.00 along a, 0.00 along b and 4.2 along c).", "Direct absorption that is under 1 per μm, but can still matter in a thick piece, begins at the least direct gap of 5.53 eV.", "Some polarisation reaches 1 per μm at 5.57 eV, and at 6.12 eV all of them do, a spread of 0.55 eV. By axis, it is first reached at 6.12 eV along a, 6.00 eV along b and 5.57 eV along c.", "Up to 13 eV, the mean ε₂, smoothed by 0.1 eV, has peaks of 4.1 at 7.1 eV, 4.1 at 8.8 eV and 2.7 at 12.2 eV.", "Spin–orbit coupling, which is left out, narrows the band gap by 0.06 eV, and may move the onsets by as much."]}, "run_times": {"this_property": ["HSE06 single point with band energies (16 atoms, 12 k-points, bands at 4 k-points): 24 s on 16 vCPUs (Intel Xeon).", "r²SCAN+rVV10 single point with independent-particle optics (16 atoms, 30 k-points, 179 bands, k·p interpolation between the k-points): 93 s on 4 vCPUs (AMD EPYC).", "r²SCAN+rVV10 single point with independent-particle optics (16 atoms, 30 k-points, 1 k-point for the optics, 71 empty bands): 71 s on 4 vCPUs (Intel Xeon).", "Together these used 17 vCPU-minutes."]}}